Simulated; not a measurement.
{"formula": "Zr4AgC3", "space_group": "P6_3/mmc", "property": "relaxed structure and formation energy", "method": {"name": "r²SCAN", "program": "dft", "known_error": "On alloys and other crystals with few anions or none in our tests, it missed measured formation enthalpies by 0.05 eV per atom and volumes by 1.5% on average. Its competing phases and elements may have used any of our builds. Put on one zero, their energies agreed within 0.13 meV per atom in nine of ten, but about one magnetic run in fifty ended in another state."}, "notes": ["A learned potential took the relaxation's first steps, and DFT finished it. No distortion of lower symmetry was looked for, except any that an order of spins or orbitals brings, so the crystal may be unstable against one.", "The hull is built from a list of measured and predicted phases of these elements, in the same method. Most of those were relaxed by a learned potential and then loosely by DFT, which in a few left the potential's cell as it was.", "In our tests the cohesive energies of 22 transition metals missed by 0.4 eV per atom on average, and a compound carries its elements' errors in proportion.", "The states at the Fermi level are averaged over about 0.1 eV.", "A label such as Zr1 counts that element's sites, in the structure's order.", "The formation energy is relative to ω-Zr (lower in r²SCAN than its usual form), fcc Ag and graphite.", "Our list of phases has no other structure of this formula, so none was compared."], "caution": "Some of these results are doubtful; see the notes after them.", "structure": {"cell": {"a": 3.343, "c": 25.237}, "sites": [["Zr", "4e", 0, 0, 0.1565], ["Zr", "4f", "1/3", "2/3", 0.0519], ["Ag", "2c", "1/3", "2/3", 0.25], ["C", "2a", 0, 0, 0], ["C", "4f", "1/3", "2/3", 0.6104]], "relaxed_in": "r²SCAN", "before_relaxation": {"source": "a guess, made by putting other elements into a structure that a learned potential had relaxed, and scaling its cell", "space_group": "P6_3/mmc", "cell": {"a": 3.317, "c": 25.493}, "sites": [["Zr", "4e", 0, 0, 0.1517], ["Zr", "4f", "1/3", "2/3", 0.0503], ["Ag", "2c", "1/3", "2/3", 0.25], ["C", "2a", 0, 0, 0], ["C", "4f", "1/3", "2/3", 0.6071]]}}, "values": {"formation_energy_eV_per_atom": -0.774, "energy_above_hull_meV_per_atom": 42, "cohesive_energy_eV_per_atom": 6.83, "band_gap_eV": 0.0, "states_at_fermi_level_per_eV_per_atom": 0.41, "unenhanced_sommerfeld_coefficient_mJ_per_K2_per_mol_of_atoms": 0.96, "density_g_per_cm3": 6.92, "volume_Å3_per_atom": 15.26, "magnetic_order": "ferromagnetic", "kind_of_order_is_decided_in_this_method": false, "net_moment_μB_per_formula_unit": 0.73, "dimensions_of_bonding": 3, "is_polar": false, "nearest_neighbours_Å": {"Zr–C": 2.25, "Zr–Ag": 3.05}, "neighbours": {"Zr1": "3 C at 2.25 Å, 3 Ag at 3.05 Å and 9 Zr (3 at 3.27 and 6 at 3.34 Å)", "Zr2": "6 C (3 at 2.33 and 3 at 2.43 Å) and 12 Zr (3 at 3.25, 3 at 3.27 and 6 at 3.34 Å) [ZrC₆ octahedron]", "Ag": "6 Zr at 3.05 Å and 6 Ag at 3.34 Å [anticuboctahedron]", "C1": "6 Zr at 2.33 Å", "C2": "6 Zr (3 at 2.25 and 3 at 2.43 Å)"}, "lowest_mixture_of_other_formulas": [{"formula": "Zr6C5", "space_group": "C2/m", "share_of_atoms": 0.688, "formation_energy_eV_per_atom": -0.975, "structure_is_from": "Alexandria"}, {"formula": "Zr2AgC", "space_group": "Cmcm", "share_of_atoms": 0.25, "formation_energy_eV_per_atom": -0.584, "structure_is_from": "OQMD"}, {"formula": "Ag", "share_of_atoms": 0.062}], "energy_above_that_mixture_meV_per_atom": 42}, "notes_on_the_results": {"notes": ["Through its 3 C, Zr1 shares edges with 3 Zr, and corners with 9 Zr (Zr–C–Zr 96 to 174°). Through its 6 C, Zr2 shares edges with 12 Zr, and corners with 6 Zr (Zr–C–Zr 174 to 180°). That count leaves out Ag.", "The magnetic order is undecided, since a rougher run with opposed spins, which are slight within the atomic spheres, ended near or below parallel spins and wasn't followed up. DFT often gives a metal weak moments that the real one lacks, so this one's may not be real."]}, "run_times": {"relaxation_and_ground_state": ["The learned potential PET-MAD, first guess at the structure, which DFT may not use (16 atoms): 14 s on 4 vCPUs (AMD EPYC).", "r²SCAN single point, 7 runs (16 atoms): from 11 s (49 k-points, spin-polarised) to 45 s (242 k-points, spin-polarised, light settings) on 4 vCPUs (Intel Xeon), summing to 2.9 min.", "r²SCAN single point, 3 runs (spin-polarised): from 14 s (16 atoms, 450 k-points) to 54 s (32 atoms, 108 k-points, light settings) on 16 vCPUs (AMD EPYC), summing to 2.0 min.", "r²SCAN relaxation, 3 runs (16 atoms): from 13 s (242 k-points, 6 steps) to 25 s (450 k-points, spin-polarised, 4 steps) on 16 vCPUs (AMD EPYC), summing to 57 s.", "r²SCAN single point with band energies (16 atoms, 450 k-points, bands at 106 k-points, spin-polarised): 29 s on 16 vCPUs (AMD EPYC).", "Together these used 67 vCPU-minutes."]}}